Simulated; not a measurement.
{"formula": "Pd6Au3Te", "space_group": "P2_1/m", "property": "orbital make-up of the electronic states", "method": {"name": "r²SCAN, with Löwdin's projections of the states", "program": "our DFT code", "known_error": "In our tests on 61 crystals, our DFT code and VASP agreed within 0.05 eV on a centre and 1 point on a share nine times in ten, but another choice of orbitals often changes a share by 10 to 60% of itself, and typically moves a centre by 0.1 eV, or by 0.3 for an early metal's d and 0.7 for a metal's p."}, "notes": ["Our DFT code projects the states on free atoms' orbitals, made orthogonal by Löwdin's method, and our own script averages over energy, so counts and shares are approximate.", "A shell's centre is the mean energy of the middle 80% of its filled states, over all its element's atoms, and its marks are the means around their 10% and 90% points. Its count includes its share of the bonds, so a formally empty shell has one too.", "Energies are from the Fermi level, and states are counted down to −12 eV, or −17 for Te 5s and Te 5p. A shell may have gaps between its marks, so its centre is a mean and needn't be a level. Weight in a distant band can pull a mark far out, and the centre too.", "Densities of states are of both spins, and are converged to about 5%, except beside narrow peaks and in dips. Those at the Fermi level are averaged over about 0.1 eV, so beside a steep edge they take in its tail.", "The rest of the states lies in shells that aren't named, such as most elements' outer s, or in no orbital, as between the atoms. Most metals' empty p shells aren't projected on, so their neighbours' counts and shares take in part of that weight.", "These states are calculated without spin–orbit coupling, which would split Au 5d and Te 5p."], "structure": {"cell": {"a": 8.848, "b": 4.081, "c": 9.16, "beta": 93.87}, "sites": [["Pd", "2e", 0.0442, 0.25, 0.4011], ["Pd", "2e", 0.2546, 0.25, 0.0012], ["Pd", "2e", 0.3374, 0.25, 0.3104], ["Pd", "2e", 0.4531, 0.25, 0.5955], ["Pd", "2e", 0.636, 0.25, 0.1915], ["Pd", "2e", 0.864, 0.25, 0.7959], ["Au", "2e", 0.1577, 0.25, 0.6999], ["Au", "2e", 0.7517, 0.25, 0.4975], ["Au", "2e", 0.9455, 0.25, 0.1], ["Te", "2e", 0.5809, 0.25, 0.8609]], "relaxed_in": "r²SCAN", "starting_structure": "a calculated one from the Alexandria database"}, "values": {"filled_shells": {"Pd 4d": {"electrons_per_atom": 9.4, "centre_eV": -2.44, "lower_mark_eV": -4.9, "upper_mark_eV": -0.8}, "Au 5d": {"electrons_per_atom": 9.7, "centre_eV": -3.96, "lower_mark_eV": -5.5, "upper_mark_eV": -1.5}, "Te 5s": {"electrons_per_atom": 1.7, "centre_eV": -12.49, "lower_mark_eV": -13.6, "upper_mark_eV": -4.1}, "Te 5p": {"electrons_per_atom": 3.8, "centre_eV": -5.17, "lower_mark_eV": -6.9, "upper_mark_eV": -1.2}}, "states_at_the_fermi_level_per_eV_per_atom": 0.4, "mean_states_per_eV_per_atom_in_ranges_from_the_fermi_level": {"−1.5 to 0 eV": 1.38, "−0.3 to 0 eV": 0.45, "0 to 0.3 eV": 0.39, "0 to 1.5 eV": 0.34}, "shares_at_the_fermi_level_percent": {"Pd 4d": 57, "Te 5p": 13, "Au 5d": 9, "Te 5s": 2, "the rest": 20}, "states_at_the_fermi_level_per_eV_per_atom_of_its_element": {"Pd 4d": 0.38, "Au 5d": 0.12, "Te 5s": 0.066, "Te 5p": 0.51}}, "ground_state": {"method": "r²SCAN", "program": "our DFT code", "energy_above_hull_meV_per_atom": 3, "magnetic_order": "none"}, "notes_on_the_results": {"notes": ["Within 1.5 eV of the Fermi level the density of states, per eV and atom and averaged over about 0.1 eV, is highest (2.01) at −1.35 eV. Within 1.5 eV of the Fermi level it is lowest (0.28) at +1.30 eV."]}, "run_times": {"this_property": ["Our DFT code, r²SCAN single point with density of states (20 atoms, 144 k-points, 1,024-point k-mesh for the density of states): 2.9 min on 16 vCPUs (Intel Xeon)."]}}